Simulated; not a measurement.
{"formula": "LiAgSiF6", "space_group": "P-31c", "property": "band gap", "method": {"name": "HSE06, without phonons or spin–orbit coupling, but for the values that name the coupling", "program": "dft"}, "structure": {"cell": {"a": 4.971, "c": 10.345}, "sites": [["Li", "2c", "1/3", "2/3", 0.25], ["Ag", "2b", 0, 0, 0], ["Si", "2d", "2/3", "1/3", 0.25], ["F", "12i", 0.0457, 0.3948, 0.6563]], "relaxed_in": "r²SCAN", "starting_structure": "a calculated one from the Alexandria database"}, "values": {"band_gap_eV": 5.4, "gap_type": "direct", "valence_top_at": "Γ", "conduction_bottom_at": "Γ", "least_direct_gap_eV": 5.4, "band_gap_with_spin_orbit_eV": 5.31}, "ground_state": {"method": "r²SCAN", "program": "dft", "energy_above_hull_meV_per_atom": 8, "band_gap_eV": 3.78, "magnetic_order": "none"}, "notes_on_the_results": {"notes": ["The valence bands are as high at M, to within 0.01 eV.", "The gap with spin–orbit coupling is HSE06's, less the 0.09 eV that the coupling takes from the gap in r²SCAN on this structure."], "on_the_method": {"known_error": "In our tests on ten ionic halides to which it gave 4 to 6 eV, HSE06 was 1.1 to 2.6 eV narrower than the measured band gap."}}, "run_times": {"this_property": ["HSE06 single point (18 atoms, 32 k-points): 16 s on 16 vCPUs (Intel Xeon).", "r²SCAN+SOC single point with band energies (18 atoms, 48 k-points, with a search for the band edges over many further k-points): 9 s on 16 vCPUs (AMD EPYC).", "Together these used 6.7 vCPU-minutes.", "Of these, the runs added for a study of the band edges with spin–orbit coupling (methods run: r²SCAN+SOC) used 2.4 vCPU-minutes.", "A calculation may also rest on runs that weren't added for it."]}}